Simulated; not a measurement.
{"material": "amorphous Ta₇₆Ba₁₇Ti₇ oxide", "family": "optical oxide films and glasses", "design": {"base": "Ta", "second": "Ti", "second_percent": 7, "third": "Ba", "third_percent": 17, "fourth": null, "fourth_percent": 0}, "nominal_atomic_percent": {"Ba": 5.3, "O": 68.85, "Ta": 23.68, "Ti": 2.18}, "method": "One cell of this glass, which learned potentials quenched from the melt and DFT then relaxed. One cell's values scatter about the glass's. Springs kept the hot anions from pairing. So fast a quench leaves more disorder than a real glass has, and the composition may really crystallise or unmix. VASP then calculated the cells in r²SCAN+rVV10 at one k-point, without spin. A cell counts as relaxed if no force is over 0.15 eV/Å. A learned potential proposes how the ions follow a strain or a field, and directions in which it slides are pinned. That can leave one cell's modulus a fifth too high. The moduli are Voigt's averages, an upper bound. Neighbours are counted within 1.32 times the cation's usual distance to its three nearest anions, and their means are over the cations. The mean bond length averages each kind of bond's median. The formation energy is from the elements' crystals and molecules, whose runs had their own cutoff and k-meshes, with no correction. The electrons' responses are plain r²SCAN's. The spectrum is of independent electrons on a finer mesh, with the empty bands raised by HSE06's shift. Tauc's line is fitted where α is 30,000 to 200,000 per cm, and no gap is given where it ends well below the cells' lowest transitions. The index is at 633 nm, from ε∞ in a finite field, with that spectrum's dispersion.", "check_against_measurements": {"summary": "Against measurements on dense films and bulk glasses of oxides and oxynitrides, this method's mean error, and its root-mean-square error in a change, were: density 1% low and 5% (45 cases); Young's modulus 18% low and 21% (29 cases); index 1% high and 3% (34 cases); dielectric constant κ 3% low and 37% (76 cases); Tauc gap 13% low and 23% (31 cases, and 1 with no value). Over amorphous materials of all sorts, they were 1% high and 2% for 50 bond lengths, and 1% high and 13% for 53 coordination numbers. No formation energy or thermal conductivity was compared.", "properties": {"density": {"bar": "met", "least_change_taken_as_resolved": "12%"}, "Young's modulus": {"bar": "missed, with an error in a change of 21% (23% among films), against a bar of 11% and 64% for predicting no change", "least_change_taken_as_resolved": "26%"}, "refractive index": {"bar": "missed, with an error in a change of 4.1% among films, against a bar of 3.5% and 19% for predicting no change", "least_change_taken_as_resolved": "7%"}, "dielectric constant κ": {"bar": "missed, with an error in a change of 37% (45% among films), against a bar of 15% and 90% for predicting no change", "least_change_taken_as_resolved": "57%"}, "Tauc gap": {"bar": "missed, with an error in a change of 23%, against a bar of 9% and 39% for predicting no change", "least_change_taken_as_resolved": "26%"}, "mean bond length": {"bar": "missed, with an error in a change of 2.7% among films, against a bar of 2% and 22% for predicting no change", "least_change_taken_as_resolved": "4%"}, "mean coordination number": {"bar": "missed, with an error in a change of 13% (15% among films), against a bar of 10% and 69% for predicting no change", "least_change_taken_as_resolved": "17%"}}}, "atoms_in_the_cell": {"Ba": 5, "O": 69, "Ta": 24, "Ti": 2}, "density_g_per_cm3": 7.334, "youngs_modulus_gpa": 100.951, "mean_coordination": 6.323, "mean_bond_length_angstrom": 2.155, "formation_energy_ev_per_atom": -3.149, "static_dielectric_constant": 20.084, "refractive_index": 2.086, "tauc_gap_ev": 4.666, "bulk_modulus_gpa": 79.421, "shear_modulus_gpa": 39.184, "electronic_dielectric_constant": 4.186, "hse06_gap_between_levels_at_gamma_ev": 4.568, "failures": [], "structure_from_the_learned_potential": {"cubic_cell_side_angstrom": 11.272, "positions_angstrom": {"Ba": [[6.864, 2.281, 6.241], [0.604, 7.05, 6.539], [1.963, 7.872, 2.176], [4.464, 8.053, 10.153], [5.461, 10.728, 2.069]], "O": [[11.201, 10.11, 7.387], [8.475, 9.878, 8.386], [4.158, 1.537, 6.222], [6.791, 8.756, 6.437], [6.586, 9.679, 9.747], [4.174, 0.056, 9.9], [11.086, 1.449, 7.641], [3.768, 10.485, 4.412], [8.466, 5.582, 10.639], [2.343, 5.541, 8.464], [6.812, 3.286, 10.343], [10.785, 8.767, 2.791], [8.659, 1.647, 8.044], [6.447, 6.73, 5.298], [11.029, 5.349, 0.232], [0.266, 3.904, 8.966], [7.724, 0.566, 10.752], [7.966, 4.026, 1.397], [9.472, 2.8, 10.336], [7.653, 11.125, 6.531], [10.252, 4.624, 2.699], [9.023, 7.065, 1.708], [4.665, 3.802, 1.618], [9.224, 8.245, 10.214], [10.935, 2.668, 4.122], [0.73, 0.51, 11.222], [6.283, 5.461, 2.806], [4.633, 6.576, 7.442], [2.532, 11.055, 7.331], [1.728, 2.662, 5.972], [9.367, 1.697, 1.483], [3.813, 2.914, 8.483], [0.291, 0.003, 2.793], [8.71, 4.633, 8.386], [9.086, 6.013, 4.944], [4.414, 7.681, 4.313], [9.049, 7.272, 7.256], [6.62, 1.914, 1.704], [9.63, 8.892, 5.278], [0.844, 2.751, 1.643], [10.147, 11.133, 9.483], [0.439, 5.103, 4.702], [1.978, 5.089, 2.172], [9.824, 10.213, 0.685], [7.52, 9.421, 0.843], [4.929, 5.301, 9.749], [1.067, 9.069, 4.698], [1.738, 9.894, 9.825], [1.037, 0.227, 5.136], [3.788, 4.475, 6.109], [5.169, 7.945, 1.743], [9.011, 10.496, 3.311], [7.528, 8.288, 3.537], [2.584, 3.047, 3.454], [11.001, 6.466, 9.037], [2.035, 6.898, 10.875], [9.937, 0.402, 5.512], [5.25, 2.909, 4.125], [3.17, 1.536, 0.9], [2.062, 1.193, 9.279], [4.844, 9.306, 7.652], [9.915, 3.403, 6.322], [3.208, 9.949, 0.918], [7.948, 3.526, 4.075], [2.36, 4.112, 10.937], [6.049, 4.272, 7.702], [2.99, 8.41, 6.273], [5.677, 0.632, 8.048], [7.102, 6.751, 8.96]], "Ta": [[10.77, 10.227, 4.28], [7.975, 2.263, 0.191], [9.021, 9.094, 2.076], [4.014, 4.769, 8.094], [0.685, 11.076, 8.843], [8.23, 7.647, 5.563], [6.783, 4.891, 9.292], [5.933, 7.224, 3.239], [9.624, 4.215, 4.602], [2.854, 3.421, 1.312], [9.945, 3.158, 8.504], [3.446, 2.92, 5.176], [6.319, 3.534, 2.678], [11.124, 1.164, 1.449], [2.678, 0.024, 11.055], [9.354, 5.384, 1.088], [8.498, 10.066, 10.48], [3.759, 1.038, 8.207], [1.152, 5.493, 10.128], [6.527, 10.196, 7.904], [2.462, 10.134, 5.581], [9.403, 0.023, 7.382], [9.104, 6.774, 9.117], [4.943, 7.879, 6.237]], "Ti": [[0.149, 1.797, 5.721], [0.852, 4.152, 3.258]]}}, "structure_relaxed_by_dft": {"cubic_cell_side_angstrom": 11.214, "positions_angstrom": {"Ba": [[6.845, 2.277, 6.213], [0.581, 7.012, 6.506], [2.027, 7.793, 2.19], [4.412, 8.05, 10.101], [5.425, 10.701, 2.17]], "O": [[11.153, 10.042, 7.364], [8.436, 9.786, 8.334], [4.124, 1.479, 6.178], [6.761, 8.712, 6.409], [6.549, 9.623, 9.69], [4.173, 11.203, 9.833], [11.047, 1.429, 7.636], [3.832, 10.402, 4.444], [8.373, 5.592, 10.584], [2.323, 5.541, 8.401], [6.76, 3.291, 10.267], [10.746, 8.757, 2.745], [8.625, 1.622, 8.03], [6.395, 6.703, 5.257], [10.95, 5.323, 0.217], [0.289, 3.888, 8.909], [7.671, 0.577, 10.643], [7.87, 4.017, 1.374], [9.45, 2.792, 10.321], [7.626, 11.059, 6.48], [10.146, 4.563, 2.677], [8.949, 7.033, 1.729], [4.625, 3.776, 1.597], [9.248, 8.225, 10.228], [10.87, 2.635, 4.109], [0.747, 0.445, 11.099], [6.233, 5.428, 2.792], [4.612, 6.579, 7.419], [2.49, 10.989, 7.33], [1.719, 2.664, 5.973], [9.262, 1.718, 1.514], [3.815, 2.913, 8.428], [0.293, 0.037, 2.77], [8.696, 4.641, 8.353], [9.013, 5.964, 4.931], [4.347, 7.625, 4.253], [9.027, 7.268, 7.229], [6.555, 1.875, 1.677], [9.614, 8.835, 5.236], [0.807, 2.667, 1.593], [10.084, 11.055, 9.442], [0.401, 5.061, 4.649], [1.949, 5.028, 2.142], [9.762, 10.32, 0.73], [7.495, 9.374, 0.834], [4.892, 5.3, 9.708], [1.091, 9.025, 4.648], [1.78, 9.784, 9.749], [1.054, 0.223, 5.106], [3.77, 4.471, 6.05], [5.163, 7.905, 1.699], [8.943, 10.475, 3.331], [7.492, 8.283, 3.532], [2.559, 3.001, 3.424], [10.963, 6.451, 8.985], [2.05, 6.854, 10.846], [9.906, 0.405, 5.493], [5.209, 2.852, 4.103], [3.195, 1.479, 0.925], [2.094, 1.197, 9.263], [4.789, 9.325, 7.549], [9.865, 3.353, 6.299], [3.214, 9.855, 0.95], [7.883, 3.484, 4.034], [2.341, 4.059, 10.854], [6.029, 4.3, 7.639], [2.936, 8.339, 6.25], [5.688, 0.684, 8.032], [7.067, 6.783, 8.895]], "Ta": [[10.739, 10.195, 4.254], [7.902, 2.259, 0.181], [8.969, 9.082, 2.086], [4.001, 4.77, 8.035], [0.72, 11.015, 8.836], [8.189, 7.619, 5.539], [6.742, 4.92, 9.249], [5.904, 7.194, 3.211], [9.559, 4.173, 4.572], [2.816, 3.362, 1.292], [9.899, 3.139, 8.475], [3.433, 2.893, 5.145], [6.272, 3.505, 2.656], [10.984, 1.078, 1.363], [2.701, 11.205, 11.018], [9.281, 5.358, 1.085], [8.458, 10.027, 10.41], [3.76, 1.034, 8.166], [1.151, 5.465, 10.07], [6.488, 10.166, 7.855], [2.467, 10.083, 5.573], [9.381, 11.213, 7.36], [9.07, 6.776, 9.089], [4.902, 7.855, 6.177]], "Ti": [[0.147, 1.805, 5.717], [0.821, 4.091, 3.212]]}}, "run_times": ["melt and quench on the learned potential PET-MAD-S 1.6 (with VASP's single points, to correct its pressure), 6 runs (100 to 103 atoms): 7,973 to 13,370 s each on 4 vCPUs (AMD EPYC).", "r²SCAN+rVV10 relaxation in VASP, 6 runs (100 to 103 atoms): 674 to 5,387 s each on 16 vCPUs (AMD EPYC, Intel Xeon).", "r²SCAN response to a field in VASP, 3 runs (100 to 103 atoms): 1,494 to 4,579 s each on 16 vCPUs (AMD EPYC, Intel Xeon).", "r²SCAN+rVV10 force constants in VASP, 3 runs (100 to 103 atoms): 963 to 1,302 s each on 16 vCPUs (AMD EPYC).", "r²SCAN+rVV10 elastic constants in VASP, 5 runs (100 to 103 atoms): 1,063 to 1,698 s each on 16 vCPUs (AMD EPYC, Intel Xeon).", "HSE06 levels in VASP, 3 runs (100 to 103 atoms): 345 to 603 s each on 16 vCPUs (AMD EPYC).", "r²SCAN optical spectrum in VASP, 3 runs (100 to 103 atoms): 1,007 to 1,319 s each on 16 vCPUs (AMD EPYC, Intel Xeon)."]}